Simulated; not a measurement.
{"formula": "Cs2LiVS4", "space_group": "Fddd", "property": "Seebeck coefficient against doping and temperature", "of": {"carriers": "electrons"}, "method": {"name": "Boltzmann equation at a constant relaxation time, on HSE06's bands with spin–orbit coupling", "program": "The DFT code and BoltzTraP2 26.3.1", "known_error": "In our only tests with gaps over 1 eV in r²SCAN, on three oxides and TiCoSb, whose gaps reach 2.2 eV, it fell short of all 14 measured coefficients, typically by a third. Our tests had bands that were fitted to HSE06's levels at fewer k-points. Our checks add no k-points between the lines that a note describes, so a value can occasionally be off by several times what they show, above all where many bands cross near an edge, as in a supercell."}, "notes": ["Each mass is that of one parabolic band with as many electrons and the same conductivity or Seebeck coefficient.", "The values without an axis are for grains of all orientations side by side.", "While one sign of carrier conducts, the coefficient depends on how the relaxation time changes with energy, and not on its length. The second set of values has scattering in proportion to the density of states, which in doped crystals missed measurements by more, nearly always falling short, and sometimes had the wrong sign.", "The highest power factor is sought among the dopings of 10¹⁷ to 10²¹ per cm³ that give the coefficient the carriers' own sign, and leave the Fermi level within 0.5 eV of the gap.", "Doping only moves the Fermi level in the static crystal's bands, which is crude at 10²¹ per cm³. Phonon drag and polarons are left out, and whether the crystal can be so doped or so heated isn't calculated.", "The remaining notes are on the crystal's structure and ground state.", "The gap in r²SCAN+rVV10 is typically 20 to 30% too narrow, by our tests."], "values": {"net_doping_per_cm3": [1e+18, 1e+19, 1e+20, 1e+21], "seebeck_coefficient_microvolt_per_K": {"300 K": [-553, -356, -171, -61], "600 K": [-659, -462, -270, -120], "900 K": [-727, -529, -334, -159]}, "seebeck_coefficient_with_scattering_by_density_of_states_microvolt_per_K": {"300 K": [-501, -304, -123, 15], "600 K": [-587, -389, -195, -29], "900 K": [-646, -447, -251, -73]}, "seebeck_coefficient_by_axis_microvolt_per_K": {"a": {"300 K": [-558, -361, -177, -80], "600 K": [-678, -481, -290, -143], "900 K": [-749, -551, -356, -178]}, "b": {"300 K": [-553, -356, -170, -41], "600 K": [-646, -448, -255, -95], "900 K": [-707, -509, -313, -136]}, "c": {"300 K": [-545, -348, -161, null], "600 K": [null, null, null, null], "900 K": [null, null, null, null]}}, "conductivity_over_relaxation_time_1e18_per_ohm_m_s": {"300 K": [0.017, 0.17, 1.7, 12], "600 K": [0.014, 0.14, 1.3, 9.8], "900 K": [0.01, 0.1, 1.0, 8.1]}, "conductivity_over_relaxation_time_by_axis_1e18_per_ohm_m_s": {"a": {"300 K": [0.026, 0.26, 2.5, 21], "600 K": [0.022, 0.22, 2.2, 19], "900 K": [0.019, 0.18, 1.8, 16]}, "b": {"300 K": [0.012, 0.12, 1.2, 7.6], "600 K": [0.0095, 0.095, 0.91, 6.0], "900 K": [0.0066, 0.065, 0.63, 4.7]}, "c": {"300 K": [0.014, 0.14, 1.3, null], "600 K": [null, null, null, null], "900 K": [null, null, null, null]}}, "fermi_level_above_the_conduction_band_bottom_eV": {"300 K": [-0.1, -0.04, 0.03, 0.18], "600 K": [-0.27, -0.15, -0.02, 0.14], "900 K": [-0.47, -0.29, -0.11, 0.1]}, "conductivity_mass_in_electron_masses": {"300 K": [1.6, 1.6, 1.7, 2.4], "600 K": [2.0, 2.1, 2.1, 2.9], "900 K": [2.7, 2.7, 2.8, 3.5]}, "seebeck_mass_in_electron_masses": {"300 K": [1.6, 1.6, 1.6, 2.1], "600 K": [1.8, 1.8, 1.9, 2.3], "900 K": [2.0, 2.0, 2.1, 2.2]}, "highest_power_factor_over_relaxation_time_1e10_W_per_m_K2_s": {"300 K": 5.0, "600 K": 14, "900 K": 21}, "doping_at_that_power_factor_per_cm3": {"300 K": 2e+20, "600 K": 9e+20, "900 K": 9e+20}, "seebeck_coefficient_at_that_power_factor_microvolt_per_K": {"300 K": -142, "600 K": -124, "900 K": -164}, "gap_of_these_bands_eV": 2.62}, "structure": {"origin_choice": 2, "cell": {"a": 5.831, "b": 13.601, "c": 24.207}, "sites": [["Cs", "16g", 0.125, 0.125, 0.4475], ["Li", "8a", 0.125, 0.125, 0.125], ["V", "8b", 0.125, 0.125, 0.625], ["S", "32h", 0.0921, 0.2847, 0.9257]], "relaxed_in": "r²SCAN+rVV10", "starting_structure": "a measured one from the Crystallography Open Database"}, "ground_state": {"method": "r²SCAN+rVV10", "program": "dft", "energy_above_hull_meV_per_atom": 0, "magnetic_order": "none"}, "notes_on_the_results": {"notes": ["HSE06's levels were calculated at every k-point. A rough fit to them, from r²SCAN's bands, served only to choose the first of those k-points.", "The bands have a gap of 2.62 eV, against a gap of 1.85 eV in r²SCAN with spin–orbit coupling.", "The sums count the calculated bands' states within 1.2 eV of the band edges, with BoltzTraP2's limit on the Fermi function's argument (fd._FD_XMAX) set to 60. For the second set, our script finds the mean squared velocity at each energy in bins of 0.005 meV, on up to eight randomly shifted k-meshes.", "BoltzTraP2 interpolated the bands from 234 k-points that symmetry leaves distinct, and misses further points near the edges by about 1 meV. The crystal's lattice planes lie up to 12.1 Å apart, so each k-point near a band edge was put on a line of 16 across the zone, at right angles to those planes. As a check, the sums were repeated with lines of half as many, and with a Fourier series that is smoother from one line to the next, each time with other random shifts. That changes the given tables of Seebeck coefficients and conductivities by 4% or less, with a coefficient's size taken as at least 86 μV/K and at most 500. Any that it changes by over 5%, or doesn't give, is null, as is an axis's coefficient wherever its conductivity is. So is any mass or power factor that rests on one, or itself changes by over 10%, or whose best doping isn't settled."]}, "run_times": {"this_property": ["r²SCAN single point, 2 runs (16 atoms): 14 s (20 k-points) and 22 s (80 k-points) on 4 vCPUs (AMD EPYC).", "r²SCAN single point with band energies (16 atoms, 20 k-points, bands at 63 k-points): 10 s on 16 vCPUs (AMD EPYC).", "r²SCAN single point with band energies (16 atoms, 20 k-points, bands at 5 k-points): 14 s on 4 vCPUs (AMD EPYC).", "r²SCAN+SOC single point with band energies, 3 runs (16 atoms, 20 k-points): from 13 s (bands at 6 k-points) to 33 s (bands at 50 k-points) on 16 vCPUs (AMD EPYC), summing to 67 s.", "Gaussian-process model of a hybrid's correction to the bands, 3 runs: 1 s each on 4 vCPUs (Intel Xeon), summing to 3 s.", "HSE06+SOC single point with band energies, 2 runs (16 atoms, 12 k-points, light settings): 1.8 min (bands at 12 k-points) and 2.0 min (bands at 18 k-points) on 32 vCPUs (AMD EPYC).", "HSE06+SOC single point with band energies, 3 runs (16 atoms, 12 k-points, light settings): from 12 min (bands at 73 k-points) to 25 min (bands at 90 k-points) on 32 vCPUs (Intel Xeon), summing to 52 min.", "BoltzTraP2, band interpolation and Boltzmann transport, 3 runs (16 atoms, 16 bands): from 21 s (130 irreducible k-points) to 25 s (234 irreducible k-points) on 4 vCPUs (AMD EPYC), summing to 70 s.", "Together these used 30 vCPU-hours."]}}